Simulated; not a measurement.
{"material": "amorphous SiO₂/largely crystalline HfO₂ with an oxide layer of 50% Nb and 50% Zr, at 10.9×10¹⁴ cations/cm²", "family": "thinner and thicker dipole layers between amorphous silica and largely crystalline hafnia", "design": {"dopant": "Zr", "codopant": "Nb", "share": 50, "cations": 12}, "added_cations_1e14_per_cm2": {"Nb": 5.44, "Zr": 5.44}, "method": "Learned potentials made this structure. NEP89 quenched the two films, and PET-MAD relaxed them, and then, with every mass set to 25 u, melted the middle of the stack at 5000 K, held it at 3200 K for 4.5 ps, cooled it to 1400 K in 9 ps and then to 100 K, and relaxed it. r²SCAN at 500 eV (PAW, Γ point, dipole correction) then relaxed it for up to 12 steps, towards 0.12 eV/Å. Atoms tagged 0 stayed where the potentials put them, and those tagged 2 moved as one body. The undoped stacks' and crystalline oxides' values were calculated beforehand in the DFT code, with the same PAW files. A threshold shift is the vacuum step of a blank, which is the same stack with a layer of HfO₂, less this stack's. The blank's layer has as many cations as this one. What HSE06 adds to the blank is taken from a blank with eight. No cell was tested for whether bonds still join the silica to the hafnia.", "check_against_measurements": "At this dose the method failed its check. With La, Al and Y, mean shifts from the blank were 0.37 V off, where predicting no shift gives 0.29, though the three came out in the measured order. From the stack with no layer, which wasn't the check's zero, they were 0.20 V off. The measured values were interpolated or scaled from other doses, and the other elements and quantities are unchecked at this one. No measured shift was compared for Nb. No measured shift was compared for Zr.", "limits": "There is no silicon channel, gate metal or fixed charge, and the layer was put at the interface by hand. The potentials have no explicit long-range electrostatics. PET-MAD's energies favour large dipoles more than r²SCAN's do, so it probably exaggerates differences between layers. The slab's free faces can set its gap. The melt's height is fixed by an assumed volume for each oxide, which the added thickness mostly repeats.", "note": "This is one small glass. Its step scatters from glass to glass by 0.6 to 1.2 V, depending on the layer, so only the mean of many is a prediction. A state's shares are as the DFT code divides it among the atoms, and another division would give other shares.", "zero_of_the_shifts": "The blank only adds HfO₂ to HfO₂, which should shift nothing, yet its vacuum step lies 0.41 ± 0.05 V from that of the stack with no layer, for an unknown cause. So the zero of these shifts is unsure by about that much, and those from the blank were mostly more negative than the measured ones. This layer's mean shift is negative from the blank and positive from the stack with no layer, so the calculation doesn't show which way it moves a threshold.", "threshold_shift_of_all_cells_V": {"mean": -0.252, "standard_error": 0.07, "cells": 127, "mean_from_the_stack_with_no_layer": 0.148}, "r2SCAN": {"vacuum_step_hafnia_less_silica_eV": -0.973, "slab_gap_eV": 2.326, "highest_filled_state_shares": {"Si": 0.0, "O": 0.95, "Hf": 0.05, "Zr": 0.0, "Nb": 0.0}, "lowest_empty_state_shares": {"Si": 0.02, "O": 0.3, "Hf": 0.0, "Zr": 0.03, "Nb": 0.64}, "threshold_shift_V": -1.588, "largest_force_left_eV_per_angstrom": 0.115, "dopants": {"Nb": {"effective_coordination_number": 4.65, "oxygen_bond_angstrom": 1.918, "share_of_its_oxygens_on_Si": 0.17, "share_of_its_oxygens_on_Hf": 0.59}, "Zr": {"effective_coordination_number": 5.09, "oxygen_bond_angstrom": 2.067, "share_of_its_oxygens_on_Si": 0.31, "share_of_its_oxygens_on_Hf": 0.56}}, "Si_O_Si_bridges": 40, "oxygens_on_one_Si": 16, "O_O_bonds": 0}, "structure_from_the_learned_potentials": {"cell_angstrom": [10.5, 10.5, 31.0], "elements": "Si O O O O O Si Si Si O O Si O O O O Si O Si O O Si Si O O O Si O O Si O O Si Si O Si O Si O O Si Si Si O O O O O Si O O O O O O O O O Si O O O Si O Si O Si O O O Si O Hf Hf Hf O O O O O O O O O O O O Hf Hf Hf O O Hf Hf Hf O Hf Hf O Hf Hf O O O O O Hf O O O Hf Hf O Hf O O O Hf O Hf O O O O O O O O Hf O O O O O O Hf Hf Hf O Hf O O O O O O O O O Zr O O O O Zr O O Nb Zr O Zr Nb O O Nb Zr Zr O O O Nb O O O O O Nb O O Nb O O O", "tags": "111000101110100101011000000101000111100011001001010100101011011010010101222211222112211111121122212121211122111121112212211112222212212122211122111111111111111111111111111111111111111", "positions_angstrom": [[9.899, 6.461, 10.838], [9.035, 5.454, 9.889], [5.024, 9.851, 10.164], [1.648, 9.165, 5.651], [3.771, 7.743, 5.274], [7.476, 1.032, 5.914], [3.783, 2.037, 12.852], [8.667, 5.42, 8.328], [0.494, 6.294, 14.642], [2.672, 0.902, 12.585], [6.245, 3.959, 10.915], [5.131, 8.196, 6.06], [8.733, 10.119, 12.165], [7.151, 5.95, 8.208], [3.136, 3.356, 7.217], [5.736, 8.151, 11.899], [9.757, 3.975, 6.305], [9.599, 5.663, 12.248], [4.71, 3.02, 7.189], [4.27, 2.422, 11.334], [2.117, 4.271, 9.404], [0.182, 9.459, 6.267], [2.316, 7.725, 5.97], [6.136, 0.165, 7.937], [9.752, 8.157, 5.93], [8.655, 4.036, 7.494], [6.038, 0.501, 6.377], [3.227, 8.928, 12.034], [9.465, 2.635, 5.5], [1.846, 4.878, 10.89], [4.958, 1.707, 6.251], [1.26, 6.576, 5.551], [10.224, 6.617, 6.115], [4.443, 8.622, 11.028], [2.998, 3.177, 13.715], [5.5, 2.646, 10.301], [7.87, 6.91, 20.188], [5.891, 5.716, 7.219], [1.317, 1.88, 8.518], [0.708, 3.971, 7.022], [6.369, 10.494, 9.517], [6.682, 4.382, 12.411], [0.189, 0.71, 8.677], [9.818, 6.382, 7.687], [7.011, 7.78, 14.415], [0.458, 9.828, 7.843], [9.933, 0.17, 5.552], [6.551, 1.408, 10.297], [9.016, 1.282, 6.268], [0.737, 3.719, 11.481], [6.062, 6.858, 6.045], [10.227, 0.161, 10.141], [9.345, 1.273, 7.888], [4.539, 5.926, 8.11], [3.783, 7.575, 9.972], [2.402, 7.455, 7.58], [9.535, 8.026, 10.728], [9.585, 5.311, 5.377], [2.546, 9.895, 13.119], [2.994, 5.161, 11.96], [4.741, 8.423, 7.631], [3.242, 9.735, 14.57], [9.066, 9.594, 10.67], [5.104, 2.772, 8.733], [6.167, 7.209, 13.13], [5.697, 9.625, 5.554], [1.774, 3.389, 8.087], [0.982, 6.245, 10.63], [5.662, 4.224, 6.619], [7.399, 3.221, 16.741], [3.788, 7.325, 8.387], [7.728, 9.639, 9.762], [4.38, 4.55, 25.287], [7.88, 9.803, 25.305], [6.129, 1.886, 24.19], [7.88, 0.771, 23.912], [4.664, 2.196, 19.822], [8.963, 9.925, 20.63], [6.131, 8.508, 25.674], [4.38, 3.297, 23.702], [7.883, 8.552, 23.719], [6.417, 4.329, 21.094], [2.852, 7.487, 22.054], [6.127, 5.698, 25.719], [6.126, 0.452, 25.726], [2.618, 2.941, 18.312], [5.067, 4.542, 18.558], [2.608, 6.45, 20.392], [4.375, 8.805, 21.595], [5.668, 7.087, 16.074], [6.043, 7.398, 22.028], [4.38, 0.77, 23.905], [9.795, 6.123, 20.581], [4.606, 3.297, 21.53], [4.379, 9.804, 25.302], [0.879, 0.771, 23.905], [0.879, 4.552, 25.292], [7.859, 2.923, 21.524], [4.382, 8.55, 23.718], [5.393, 9.159, 18.483], [7.878, 4.55, 25.29], [4.154, 7.803, 19.789], [2.629, 0.454, 25.723], [6.118, 2.015, 22.138], [6.146, 9.356, 20.377], [2.644, 2.486, 21.722], [2.631, 7.14, 24.199], [9.626, 3.258, 25.665], [9.631, 1.917, 22.048], [9.333, 4.367, 21.39], [6.244, 2.773, 18.495], [2.708, 1.214, 19.715], [9.632, 8.51, 25.675], [7.801, 8.455, 21.506], [9.471, 7.377, 22.092], [3.657, 10.457, 18.201], [7.88, 6.026, 23.907], [9.629, 1.889, 24.194], [4.84, 6.773, 13.958], [9.631, 7.141, 24.2], [2.631, 5.699, 25.72], [0.676, 2.196, 19.953], [7.092, 8.903, 16.754], [9.856, 5.614, 18.56], [1.8, 1.043, 16.109], [2.631, 3.259, 25.657], [0.875, 3.298, 23.708], [9.63, 0.454, 25.726], [2.63, 1.887, 24.188], [7.879, 3.298, 23.705], [4.48, 8.647, 16.599], [9.629, 5.699, 25.72], [0.881, 6.023, 23.906], [10.449, 6.257, 16.187], [0.88, 8.549, 23.718], [0.678, 3.296, 21.615], [0.879, 9.805, 25.301], [6.13, 7.141, 24.198], [6.128, 3.256, 25.659], [8.796, 7.764, 15.714], [4.864, 2.675, 16.744], [7.719, 6.035, 16.269], [4.381, 6.023, 23.901], [2.63, 8.511, 25.672], [1.67, 8.69, 16.784], [6.943, 5.969, 12.429], [10.062, 3.446, 16.742], [9.272, 0.684, 17.838], [6.396, 0.592, 17.909], [5.985, 5.989, 19.901], [1.198, 5.123, 21.01], [2.49, 5.887, 18.281], [10.329, 2.143, 13.874], [8.042, 3.506, 12.763], [9.828, 0.126, 13.682], [1.006, 10.381, 19.326], [9.191, 9.776, 15.333], [7.836, 0.141, 16.727], [3.471, 5.167, 14.049], [2.376, 4.263, 15.863], [0.626, 7.291, 17.887], [9.895, 0.684, 19.645], [5.678, 4.101, 13.677], [7.492, 4.6, 18.795], [3.429, 4.383, 17.539], [1.012, 2.838, 15.594], [5.983, 2.61, 15.152], [4.544, 5.441, 16.035], [2.031, 6.537, 14.353], [0.809, 7.41, 19.868], [9.919, 3.883, 12.773], [9.951, 7.382, 14.093], [7.402, 1.116, 15.202], [7.885, 2.112, 19.71], [4.096, 5.174, 20.86], [5.933, 7.138, 18.14], [8.639, 4.686, 17.322], [3.407, 10.398, 21.022], [0.949, 9.682, 13.266], [2.872, 9.963, 16.43], [4.99, 1.507, 13.797], [9.507, 8.264, 17.521], [0.247, 4.654, 14.298]]}, "structure_after_r2SCAN": {"cell_angstrom": [10.5, 10.5, 31.0], "elements": "Si O O O O O Si Si Si O O Si O O O O Si O Si O O Si Si O O O Si O O Si O O Si Si O Si O Si O O Si Si Si O O O O O Si O O O O O O O O O Si O O O Si O Si O Si O O O Si O Hf Hf Hf O O O O O O O O O O O O Hf Hf Hf O O Hf Hf Hf O Hf Hf O Hf Hf O O O O O Hf O O O Hf Hf O Hf O O O Hf O Hf O O O O O O O O Hf O O O O O O Hf Hf Hf O Hf O O O O O O O O O Zr O O O O Zr O O Nb Zr O Zr Nb O O Nb Zr Zr O O O Nb O O O O O Nb O O Nb O O O", "tags": "111000101110100101011000000101000111100011001001010100101011011010010101222211222112211111121122212121211122111121112212211112222212212122211122111111111111111111111111111111111111111", "positions_angstrom": [[9.871, 6.456, 10.838], [9.026, 5.438, 9.883], [4.994, 9.875, 10.127], [1.648, 9.165, 5.651], [3.771, 7.743, 5.274], [7.476, 1.032, 5.914], [3.677, 2.025, 12.786], [8.667, 5.42, 8.328], [0.368, 6.273, 14.542], [2.554, 0.899, 12.514], [6.176, 3.976, 10.896], [5.131, 8.196, 6.06], [8.715, 10.117, 12.154], [7.151, 5.95, 8.208], [3.136, 3.356, 7.217], [5.698, 8.196, 11.871], [9.757, 3.975, 6.305], [9.562, 5.645, 12.228], [4.71, 3.02, 7.189], [4.186, 2.416, 11.276], [2.112, 4.297, 9.373], [0.182, 9.459, 6.267], [2.316, 7.725, 5.97], [6.136, 0.165, 7.937], [9.752, 8.157, 5.93], [8.655, 4.036, 7.494], [6.038, 0.501, 6.377], [3.171, 8.951, 11.954], [9.465, 2.635, 5.5], [1.798, 4.875, 10.854], [4.958, 1.707, 6.251], [1.26, 6.576, 5.551], [10.224, 6.617, 6.115], [4.412, 8.651, 10.993], [2.902, 3.157, 13.668], [5.457, 2.647, 10.3], [7.754, 6.902, 20.067], [5.891, 5.716, 7.219], [1.317, 1.88, 8.518], [0.708, 3.971, 7.022], [6.356, 10.511, 9.518], [6.618, 4.409, 12.383], [0.189, 0.71, 8.677], [9.818, 6.382, 7.687], [6.89, 7.81, 14.384], [0.458, 9.828, 7.843], [9.933, 0.17, 5.552], [6.525, 1.42, 10.315], [9.016, 1.282, 6.268], [0.69, 3.715, 11.408], [6.062, 6.858, 6.045], [10.219, 0.149, 10.132], [9.345, 1.273, 7.888], [4.539, 5.926, 8.11], [3.786, 7.566, 9.965], [2.402, 7.455, 7.58], [9.502, 8.019, 10.712], [9.585, 5.311, 5.377], [2.477, 9.885, 13.054], [2.953, 5.138, 11.916], [4.741, 8.423, 7.631], [3.225, 9.731, 14.477], [9.051, 9.59, 10.663], [5.104, 2.772, 8.733], [6.082, 7.227, 13.089], [5.697, 9.625, 5.554], [1.774, 3.389, 8.087], [0.953, 6.252, 10.611], [5.662, 4.224, 6.619], [7.3, 3.181, 16.642], [3.788, 7.325, 8.387], [7.715, 9.655, 9.754], [4.237, 4.577, 25.148], [7.737, 9.829, 25.166], [5.987, 1.912, 24.051], [7.737, 0.797, 23.774], [4.497, 2.225, 19.671], [8.822, 9.932, 20.524], [5.989, 8.535, 25.535], [4.238, 3.324, 23.563], [7.741, 8.579, 23.58], [6.288, 4.28, 20.876], [2.711, 7.515, 21.919], [5.985, 5.724, 25.58], [5.984, 0.478, 25.587], [2.437, 2.876, 18.047], [4.936, 4.554, 18.468], [2.496, 6.452, 20.278], [4.244, 8.816, 21.466], [5.556, 7.072, 15.999], [5.907, 7.407, 21.885], [4.237, 0.796, 23.766], [9.681, 6.12, 20.464], [4.466, 3.305, 21.398], [4.237, 9.831, 25.163], [0.737, 0.798, 23.766], [0.737, 4.578, 25.153], [7.733, 2.926, 21.401], [4.24, 8.576, 23.579], [5.268, 9.176, 18.367], [7.736, 4.577, 25.151], [4.024, 7.814, 19.662], [2.487, 0.481, 25.584], [5.98, 2.031, 21.999], [6.028, 9.366, 20.246], [2.512, 2.488, 21.582], [2.489, 7.167, 24.06], [9.484, 3.285, 25.526], [9.505, 1.908, 21.886], [9.206, 4.374, 21.283], [6.141, 2.802, 18.406], [2.57, 1.223, 19.581], [9.49, 8.537, 25.536], [7.677, 8.453, 21.374], [9.344, 7.39, 21.957], [3.508, 10.441, 18.062], [7.738, 6.052, 23.768], [9.486, 1.915, 24.055], [4.741, 6.765, 13.87], [9.489, 7.168, 24.061], [2.489, 5.726, 25.581], [0.559, 2.215, 19.807], [6.987, 8.916, 16.729], [9.764, 5.541, 18.463], [1.618, 0.936, 15.937], [2.488, 3.285, 25.518], [0.733, 3.325, 23.569], [9.488, 0.48, 25.588], [2.487, 1.914, 24.049], [7.737, 3.325, 23.566], [4.367, 8.627, 16.502], [9.487, 5.725, 25.581], [0.739, 6.05, 23.767], [10.297, 6.172, 16.078], [0.738, 8.576, 23.579], [0.549, 3.305, 21.479], [0.737, 9.832, 25.162], [5.988, 7.168, 24.059], [5.986, 3.283, 25.52], [8.685, 7.759, 15.66], [4.736, 2.716, 16.639], [7.601, 6.02, 16.174], [4.239, 6.05, 23.762], [2.487, 8.538, 25.533], [1.566, 8.579, 16.623], [6.884, 5.994, 12.404], [9.955, 3.397, 16.619], [9.137, 0.673, 17.756], [6.246, 0.626, 17.792], [5.862, 6.012, 19.789], [1.082, 5.123, 20.89], [2.393, 5.846, 18.182], [10.272, 2.133, 13.808], [7.966, 3.529, 12.744], [9.808, 0.108, 13.677], [0.873, 10.377, 19.232], [9.073, 9.774, 15.294], [7.698, 0.164, 16.634], [3.361, 5.171, 13.984], [2.266, 4.315, 15.752], [0.546, 7.196, 17.763], [9.771, 0.691, 19.554], [5.585, 4.108, 13.613], [7.384, 4.613, 18.64], [3.339, 4.349, 17.412], [0.965, 2.819, 15.535], [5.874, 2.603, 15.06], [4.444, 5.426, 15.945], [1.902, 6.538, 14.244], [0.696, 7.387, 19.732], [9.86, 3.837, 12.704], [9.826, 7.387, 14.035], [7.261, 1.093, 15.082], [7.76, 2.117, 19.587], [3.983, 5.193, 20.773], [5.815, 7.132, 18.038], [8.556, 4.67, 17.193], [3.296, 10.411, 20.867], [0.896, 9.612, 13.241], [2.738, 9.898, 16.315], [4.894, 1.489, 13.706], [9.425, 8.19, 17.449], [0.178, 4.619, 14.212]]}, "run_times": ["melt and quench of 2 cells with the learned potential PET-MAD, 64 runs (183 atoms): 2,606 to 5,944 s each on 4 vCPUs (AMD EPYC, Intel Xeon).", "r²SCAN relaxation, 127 runs (183 atoms): 111 to 763 s each on 16 vCPUs (AMD EPYC, Intel Xeon).", "HSE06 single point, 4 runs (183 atoms): 611 to 882 s each on 16 vCPUs (AMD EPYC, Intel Xeon)."]}